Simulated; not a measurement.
{"formula": "Cs2VCl3F", "space_group": "Immm", "property": "band gap", "method": {"name": "HSE06, without phonons or spin–orbit coupling", "program": "dft", "known_error": "In our tests on 44 magnetic insulators of 3d metals, HSE06 missed the measured gap, mostly an edge of absorption, by 0.7 eV on average, and was usually too wide."}, "notes": ["Whether the gap is direct is judged in the zone of the magnetic cell, which is twice as large as the crystal's primitive cell and folds its bands.", "Excitations within a partly filled d shell can absorb light far below this gap.", "The remaining notes are on the crystal's structure and ground state.", "r²SCAN+U+rVV10 can choose the wrong magnetic order, or give one to a crystal that really has none."], "structure": {"cell": {"a": 4.27, "b": 5.221, "c": 17.134}, "sites": [["Cs", "4i", 0, 0, 0.3511], ["V", "2a", 0, 0, 0], ["Cl", "2d", 0.5, 0, 0.5], ["Cl", "4i", 0, 0, 0.1472], ["F", "2b", 0, 0.5, 0.5]], "relaxed_in": "r²SCAN+U+rVV10 (U = 1 eV on V)", "starting_structure": "a calculated one from the Alexandria database"}, "values": {"band_gap_eV": 3.98, "gap_type": "direct", "least_direct_gap_eV": 3.98, "sizes_of_the_largest_moments_within_atomic_spheres_μB": {"V": 2.29}}, "ground_state": {"method": "r²SCAN+U+rVV10", "program": "dft", "energy_above_hull_meV_per_atom": 62, "band_gap_eV": 2.82, "magnetic_order": "antiferromagnetic"}, "run_times": {"this_property": ["HSE06 single point with band energies (14 atoms, 20 k-points, bands at 3 k-points, spin-polarised): 40 s on 16 vCPUs (Intel Xeon)."]}}